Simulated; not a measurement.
{"formula": "WO3", "space_group": "P2_1/c", "property": "relaxed structure and ground state", "method": {"name": "rev-vdW-DF2", "program": "VASP 6.6.1", "in_general": "The crystal is relaxed with density functional theory in VASP, a plane-wave PAW code, using rev-vdW-DF2, a nonlocal van der Waals functional, with spin. DFT starts from a learned potential's guess (PET-MAD or PET-OMat) where that lies near the starting structure, and from the starting structure too where the guess goes far. A few collinear magnetic orders are tried wherever a moment survives, and the relaxation keeps the starting symmetry unless such an order lowers it. All this is at 0 K, for perfectly ordered crystals, without zero-point energy, spin–orbit coupling or a Hubbard U. VASP gives the energies, forces and stresses, and our own optimiser moves the atoms and the cell, with the stress corrected for the finite cutoff."}, "values": {"volume_Å3_per_atom": 13.23, "density_g_per_cm3": 7.27, "formation_energy_eV_per_atom": -2.271, "band_gap_eV": 1.76, "least_direct_gap_eV": 1.76, "magnetic_order": "none"}, "structure": {"cell": {"a": 7.483, "b": 7.423, "c": 10.557, "beta": 133.77}, "sites": [["W", "4e", 0.0465, 0.015, 0.2782], ["W", "4e", 0.4872, 0.5094, 0.7189], ["O", "4e", 0.0184, 0.2457, 0.722], ["O", "4e", 0.2112, 0.033, 0.9949], ["O", "4e", 0.2221, 0.0396, 0.5066], ["O", "4e", 0.2808, 0.5415, 0.286], ["O", "4e", 0.2905, 0.5405, 0.7868], ["O", "4e", 0.4954, 0.745, 0.2086]], "relaxed_in": "rev-vdW-DF2", "starting_structure": "a measured one from the Crystallography Open Database", "before_relaxation": {"space_group": "P2_1/c", "cell": {"a": 7.306, "b": 7.54, "c": 10.527, "beta": 133.06}, "sites": [["W", "4e", 0.0269, 0.0353, 0.2807], ["W", "4e", 0.4606, 0.5269, 0.7141], ["O", "4e", 0.0219, 0.2432, 0.7318], ["O", "4e", 0.2088, 0.016, 0.9944], ["O", "4e", 0.2219, 0.0383, 0.5046], ["O", "4e", 0.2813, 0.5364, 0.2839], ["O", "4e", 0.2919, 0.535, 0.7894], ["O", "4e", 0.4992, 0.7395, 0.2152]]}}, "measured": ["Measured at an unlisted temperature: a = 7.306 Å, b = 7.540 Å, c = 10.527 Å and β = 133.06° (Loopstra and Rietveld, Acta Crystallographica B 25, 1420, 1969; COD 2106382). The relaxed volume is 0.1% smaller. In the measured cell, the relaxed fractional coordinates put every atom within 0.23 Å of its measured place."], "notes_on_the_results": {"notes": ["Relaxed WO₃: space group P2_1/c, 32 atoms in the primitive cell, 13.23 Å³ per atom, 7.27 g/cm³", "Neighbours: W1 and W2 have 6 O at 1.79 to 2.11 Å [WO₆ octahedron, uneven bonds, angles 79 to 100°]. O1 and O6 have 2 W at 1.83 to 2.01 Å (156° apart). O2, O3, O4 and O5 have 2 W (1 at 1.79 to 1.81 and 1 at 2.05 to 2.11 Å) (154 to 160° apart). The shortest W–W distance is 3.75 Å.", "DFT ends in this structure both from the starting structure and from a learned potential's guess.", "Formation energy: −2.271 eV per atom, from bcc W (space group Im-3m) and O₂ molecules.", "Magnetism: no moments survive from a start with parallel spins.", "Band gap (rev-vdW-DF2): 1.76 eV, direct, at Γ."]}, "run_times": {"this_calculation": ["The learned potential PET-MAD, first guess at the structure, which DFT may not use (32 atoms): 19 s on 4 vCPUs (Intel Xeon).", "VASP, rev-vdW-DF2 single point, 3 runs (32 atoms): from 70 s to 2.8 min (both of those: 16 k-points, spin-polarised, light settings) on 32 vCPUs (AMD EPYC), summing to 5.9 min.", "The learned potential PET-OMat, finite-difference Hessian to precondition DFT's relaxation, 3 runs (32 atoms): 12 to 14 s each on 4 vCPUs (Intel Xeon), summing to 39 s.", "VASP, rev-vdW-DF2 relaxation, 3 runs (32 atoms): from 14 min (8 k-points, 14 steps) to 24 min (16 k-points, 17 steps) on 32 vCPUs, summing to 58 min.", "VASP, rev-vdW-DF2 single point with band energies (32 atoms, 3×3×3 k-mesh, bands at 51 k-points): 7.4 min on 32 vCPUs (AMD EPYC).", "Together these used 38 vCPU-hours."]}}